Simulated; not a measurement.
{"formula": "CuSO4·5H2O", "space_group": "P-1", "property": "relaxed structure and formation energy", "method": {"name": "r²SCAN+rVV10", "program": "dft", "known_error": "On molecular and organic crystals with hydrogen in our tests, none with a Hubbard U, it put 14 formation energies 0.1 eV per atom below their measured enthalpies, and made volumes 5% too small, on average. Its competing phases and elements may have used any of our builds. Put on one zero, their energies agreed within 0.13 meV per atom in nine of ten, but about one magnetic run in fifty ended in another state."}, "notes": ["The hull is built from a list of measured and predicted phases of these elements, in the same method. Most of those were relaxed by a learned potential and then loosely by DFT, which in a few left the potential's cell as it was.", "In our tests the cohesive energies of 22 transition metals missed by 0.4 eV per atom on average, and a compound carries its elements' errors in proportion.", "The formation energy leaves out zero-point energy, which matters with so much hydrogen.", "A label such as Cu1 counts that element's sites, in the structure's order.", "The formation energy is relative to fcc Cu, H₂ molecules, orthorhombic S₈ and O₂ molecules.", "The relaxed crystal is itself among the listed phases, one from the Materials Project.", "Without a U, the gap in r²SCAN+rVV10 of a compound with moments on an open d shell can be several times too narrow.", "r²SCAN+rVV10 can choose the wrong magnetic order, or give one to a crystal that really has none."], "caution": "Some of these results are doubtful; see the notes after them.", "values": {"formation_energy_eV_per_atom": -1.142, "energy_above_hull_meV_per_atom": 0, "cohesive_energy_eV_per_atom": 3.82, "band_gap_eV": 1.59, "gap_is_direct": false, "least_direct_gap_eV": 1.61, "density_g_per_cm3": 2.39, "volume_Å3_per_atom": 8.26, "magnetic_order": "ferromagnetic", "kind_of_order_is_decided_in_this_method": false, "net_moment_μB_per_formula_unit": 1.0, "dimensions_of_bonding": 1, "is_polar": false, "nearest_neighbours_Å": {"H–O": 0.97, "S–O": 1.48, "Cu–O": 1.91}, "neighbours": {"Cu1 and Cu2": "6 O (4 at 1.91 to 1.97 and 2 at 2.38 to 2.43 Å) [CuO₆ octahedron, uneven bonds, angles 85 to 95°]", "H1, H5, H6 and H8": "1 O at 0.97 to 0.98 Å, facing 1 O at 1.76 to 1.91 Å (O–H···O 148 to 167°)", "H2, H3, H4, H7, H9 and H10": "1 O at 0.98 to 0.99 Å, facing 1 O at 1.65 to 1.73 Å (O–H···O 165 to 176°)", "S": "4 O (3 at 1.48 and 1 at 1.50 Å)", "O1, O2, O3 and O5": "2 H at 0.97 to 0.99 Å (107 to 111° apart) and 1 Cu at 1.91 to 1.97 Å", "O4 and O6": "1 S at 1.48 Å and 1 Cu at 2.38 to 2.43 Å (S–O–Cu 128 to 137°)", "O7 and O9": "1 S at 1.48 to 1.50 Å", "O8": "2 H at 0.98 Å (106° apart)"}, "lowest_mixture_of_other_formulas": [{"formula": "CuSO4·3H2O", "space_group": "Cc", "share_of_atoms": 0.714, "formation_energy_eV_per_atom": -1.17, "structure_is_from": "the Materials Project"}, {"formula": "H2O", "space_group": "R-3", "share_of_atoms": 0.286, "formation_energy_eV_per_atom": -1.067, "structure_is_from": "the Materials Project"}], "energy_above_that_mixture_meV_per_atom": -2}, "measured": ["Measured at an unlisted temperature: a = 5.986 Å, b = 6.141 Å, c = 10.736 Å, α = 77.33°, β = 82.27° and γ = 72.57° (Bacon and Titterton, Zeitschrift für Kristallographie, 1975; COD 9008253). The relaxed volume is 5.3% smaller. In the measured cell, the relaxed fractional coordinates put every atom within 0.12 Å of its measured place.", "Measured: density 2.286 g/cm³ (triclinic, 298 K).", "Measured: density 2284 kg/m³ (triclinic, 298 K).", "Measured: density 2.3 g/cm³ (chalcanthite).", "Measured: formation enthalpy -2279.7 kJ/mol for CuSO4(H2O)5 (chalcanthite, 298 K).", "Measured: formation enthalpy -2279.6 kJ/mol for CuSO4(H2O)5 (chalcanthite, 298.15 K).", "Measured: formation enthalpy -2280 kJ/mol for CuSO4(H2O)5 (triclinic).", "Measured: volume 8.72 Å³/atom (diffraction).", "Measured: volume 8.54 Å³/atom (100 K, diffraction)."], "structure": {"cell": {"a": 5.948, "b": 6.005, "c": 10.464, "alpha": 77.25, "beta": 82.44, "gamma": 72.66}, "sites": [["Cu", "1a", 0, 0, 0], ["Cu", "1g", 0, 0.5, 0.5], ["H", "2i", 0.0791, 0.1905, 0.7055], ["H", "2i", 0.1222, 0.3093, 0.0946], ["H", "2i", 0.1601, 0.6358, 0.8835], ["H", "2i", 0.2237, 0.788, 0.5136], ["H", "2i", 0.2401, 0.6039, 0.6489], ["H", "2i", 0.2988, 0.9026, 0.3063], ["H", "2i", 0.3293, 0.1703, 0.6247], ["H", "2i", 0.333, 0.0975, 0.3737], ["H", "2i", 0.3391, 0.1824, 0.8736], ["H", "2i", 0.4267, 0.8942, 0.8896], ["S", "2i", 0.3812, 0.5109, 0.216], ["O", "2i", 0.0165, 0.7329, 0.9242], ["O", "2i", 0.1572, 0.2052, 0.6173], ["O", "2i", 0.1356, 0.6928, 0.5789], ["O", "2i", 0.2106, 0.7491, 0.1873], ["O", "2i", 0.291, 0.0345, 0.8967], ["O", "2i", 0.3388, 0.3949, 0.3531], ["O", "2i", 0.3662, 0.3616, 0.1237], ["O", "2i", 0.37, 0.9248, 0.3797], ["O", "2i", 0.3747, 0.4585, 0.8008]], "relaxed_in": "r²SCAN+rVV10", "before_relaxation": {"source": "a measured one from the Crystallography Open Database", "space_group": "P-1", "cell": {"a": 5.986, "b": 6.141, "c": 10.736, "alpha": 77.33, "beta": 82.27, "gamma": 72.57}, "sites": [["Cu", "1a", 0, 0, 0], ["Cu", "1g", 0, 0.5, 0.5], ["H", "2i", 0.0667, 0.199, 0.7016], ["H", "2i", 0.1153, 0.3012, 0.0989], ["H", "2i", 0.162, 0.643, 0.8845], ["H", "2i", 0.2283, 0.7815, 0.5126], ["H", "2i", 0.2547, 0.602, 0.6412], ["H", "2i", 0.3078, 0.9108, 0.3068], ["H", "2i", 0.3188, 0.1659, 0.627], ["H", "2i", 0.3329, 0.1033, 0.3679], ["H", "2i", 0.3406, 0.1769, 0.8785], ["H", "2i", 0.4256, 0.8984, 0.8937], ["S", "2i", 0.3747, 0.5133, 0.2129], ["O", "2i", 0.0191, 0.744, 0.9161], ["O", "2i", 0.149, 0.2113, 0.6177], ["O", "2i", 0.1519, 0.6824, 0.5737], ["O", "2i", 0.204, 0.7442, 0.1828], ["O", "2i", 0.2975, 0.0346, 0.9063], ["O", "2i", 0.3266, 0.4072, 0.348], ["O", "2i", 0.3637, 0.3601, 0.1276], ["O", "2i", 0.3711, 0.935, 0.3737], ["O", "2i", 0.3849, 0.4556, 0.8022]]}}, "notes_on_the_results": {"notes": ["DFT reaches this structure both by itself and after a learned potential has taken the relaxation's first steps. No distortion of lower symmetry was looked for, except any that an order of spins or orbitals brings, so the crystal may be unstable against one.", "Another state ties with parallel spins, which are shown by convention.", "The lowest orders that were compared lie within 1 meV per magnetic atom of each other, so in this method the crystal would order only below about 10 K, if at all, unless other pairs of spins couple more strongly.", "Its volume ends 5% smaller than in the measured structure from which it began. The calculation leaves out thermal and zero-point expansion.", "Through its 6 O, each Cu shares corners with 2 S. Through its 4 O, S shares corners with 2 Cu.", "The strongest bonds, judged by their lengths, form chains and separate H₂O groups, and the shortest contact between those is H–O at 1.65 Å. That joins two of one kind of part, and not parts of different kinds. Between atoms other than H it is O–O at 2.64 Å.", "Learned potentials relaxed some other structures of this formula and put them higher, and DFT didn't calculate them, so one may still be lower.", "The magnetic order is undecided, since the lowest states are too close to rank with confidence.", "The band gap is indirect, from the zone-boundary point k = (0, 0.5, 0.5) to the zone-boundary point k = (0.5, 0, 0). Both edges of the gap belong to the minority spin. The least direct gap within one spin lies at the zone-boundary point k = (0, 0.5, 0.5). Here k is in the reciprocal axes of the conventional cell."]}, "run_times": {"relaxation_and_ground_state": ["The learned potential PET-MAD, first guess at the structure, which DFT may not use (42 atoms): 19 s on 4 vCPUs (AMD EPYC).", "r²SCAN+rVV10 single point, 17 runs: from 9 s (42 atoms, 32 k-points, spin-polarised, light settings) to 28 s (84 atoms, 16 k-points, spin-polarised, light settings) on 16 vCPUs (AMD EPYC), summing to 4.5 min.", "r²SCAN+rVV10 relaxation, 5 runs (spin-polarised): from 15 s (42 atoms, 18 k-points, 7 steps) to 54 s (84 atoms, 60 k-points, 2 steps) on 16 vCPUs (AMD EPYC), summing to 2.8 min.", "r²SCAN+rVV10 single point with band energies, 3 runs (42 atoms, 120 k-points, spin-polarised): from 26 s (bands at 15 k-points) to 49 s (bands at 135 k-points) on 16 vCPUs (AMD EPYC), summing to 1.9 min.", "Together these used 2.5 vCPU-hours."]}}